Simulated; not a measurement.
{"material": "amorphous Sn₃₄Ga₃₃Zn₃₃ oxide", "nominal_atomic_percent": {"Ga": 13.17, "O": 60.08, "Sn": 13.57, "Zn": 13.17}, "how_its_cells_were_made": "The learned potential PET-MAD-S 1.6 cooled 6 melts of about 101 atoms (starting temperature 3300 to 3600 K) at 73 to 79 K/ps, with its pressure corrected to DFT's, to 45% of their starting temperature, and then to 300 K in a few ps. VASP, in r²SCAN+rVV10 without spin, then relaxed each glass's atoms and volume at 0 K. Springs kept the hot anions from pairing. So fast a quench leaves more disorder than a real glass has, and the composition may really crystallise or unmix.", "cells": 6, "density": {"method": "The volume that VASP's r²SCAN+rVV10 gave after the learned potential's quench.", "known_error": "It was 4% from the measured density (root mean square) in 45 oxide glasses and dense films.", "g_per_cm3": 5.96}, "thermal_conductivity": {"method": "Calculated by the harmonic theory of Allen and Feldman, in r²SCAN+rVV10 without spin, by our plane-wave PAW DFT code. That relaxed each cell's atoms again at its volume, to 0.003 eV/Å, and found its force constants by perturbation theory, at 500 eV and Γ. They were interpolated to 4×4×4 wavevectors, with the long-ranged forces of the Born charges. A mode's diffusivity sums its couplings to the others by the heat flux, and we gave that sum's delta function a Gaussian's standard deviation of 1 to 1.1 meV, which is four spacings of the lower half of the modes. The modes have Bose–Einstein statistics, and the structure is frozen at every temperature. Anharmonicity, the long free paths of sound waves, any electrons' heat and a film's interfaces are left out.", "known_error": "It usually reads low, and it failed its check on films. For about 55 bulk oxide glasses at room temperature, it gave a median 0.8 of the measured value, and 0.65 to 1.1 for eight in ten. About a quarter of those were measured as diffusivities, which we multiplied by our own heat capacities. For 19 oxide and nitride films the median was 0.8 too, but that range was 0.5 to 1.6, and it predicted the changes between one laboratory's films no better than assuming none. In–Zn and In–Ga–Zn oxides read 0.45 to 0.75, and no oxide of Hf or Zr could be checked. Other temperatures are nearly unchecked, and the cold values can be much lower still, as Si₃N₄'s was at 100 K.", "numerical_tests": "In tests on three to fourteen oxide cells each, other k-points, a higher cutoff or HSE06 moved the value at 300 K by under 2%. Twice the atoms moved Al₂O₃'s by 2%, and SiO₂'s by −1 ± 8%. VASP's force constants, with our own sum, agreed within 3% in two cells.", "cautions": ["Some of these results are doubtful; see the notes after them."], "at_300_k_w_per_m_k": 0.819, "its_standard_error_over_the_cells": 0.005, "by_cell_at_300_k_w_per_m_k": {"1": 0.799, "2": 0.824, "3": 0.813, "4": 0.823, "5": 0.833, "6": 0.824}, "thermal_diffusivity_at_300_k_mm2_per_s": 0.314, "by_temperature_w_per_m_k": {"100 K": 0.453, "150 K": 0.6, "200 K": 0.701, "250 K": 0.771, "300 K": 0.819, "400 K": 0.879, "500 K": 0.912, "600 K": 0.931}, "notes_on_the_results": {"cautions": ["In cell 5, some interpolated modes away from Γ are imaginary, and are left out."]}}, "minimum_thermal_conductivity": {"method": "Cahill and Pohl's formula, for comparison, with the speeds of sound from Voigt's averages of VASP's r²SCAN+rVV10 elastic constants. For those a learned potential proposed how the ions follow a strain.", "known_error": "For about 75 oxides and nitrides, the value at 300 K was a median 1.0 times the measured one, and 0.7 to 1.6 for eight in ten. Such cells' Young's moduli average about a fifth under the measured ones, so the speeds are probably a tenth low.", "longitudinal_and_transverse_speeds_km_per_s": [5.08, 2.61], "at_300_k_w_per_m_k": 0.97, "at_high_temperature_w_per_m_k": 1.1}, "thermodynamics": {"method": "Our harmonic sums over the same r²SCAN+rVV10 modes of our DFT code, at constant volume.", "known_error": "They weren't checked against measurements. They leave out anharmonicity, expansion, the glass transition and the configurational entropy.", "heat_capacity_j_per_g_k": {"100 K": 0.19, "150 K": 0.279, "200 K": 0.348, "250 K": 0.4, "300 K": 0.438, "400 K": 0.486, "500 K": 0.514, "600 K": 0.53}, "vibrational_entropy_at_300_k_j_per_k_and_mole_of_atoms": 20.6, "zero_point_energy_mev_per_atom": 66.4}, "vibrations": {"method": "Our sums over the same harmonic r²SCAN+rVV10 modes and Allen–Feldman diffusivities of our DFT code, with the cells pooled. A participation ratio is 1 where all atoms share a mode's energy equally.", "known_error": "They weren't checked against measurements. In four cells of various glasses, VASP's wavenumbers agreed within about 5 cm⁻¹ (root mean square). So small a cell describes the lowest band poorly, and overstates a localised mode's participation ratio.", "columns": ["per cent of the modes", "their mean diffusivity in mm²/s", "per cent of the conductivity at 300 K", "their mean participation ratio at Γ", "per cent of the infrared intensity at Γ, by the Born charges of every cell"], "by_wavenumber_per_cm": {"0 to 50": [1.5, 0.904, 5.7, 0.18, 0.2], "50 to 100": [8.1, 0.473, 15.8, 0.28, 1.2], "100 to 150": [11.1, 0.402, 18.1, 0.33, 2.0], "150 to 200": [9.9, 0.384, 15.0, 0.38, 3.9], "200 to 250": [8.8, 0.336, 11.2, 0.4, 6.1], "250 to 300": [8.0, 0.27, 7.8, 0.4, 6.5], "300 to 350": [6.7, 0.211, 4.8, 0.36, 9.1], "350 to 400": [5.9, 0.195, 3.7, 0.26, 9.4], "400 to 450": [5.1, 0.202, 3.1, 0.23, 12.5], "450 to 500": [5.4, 0.226, 3.4, 0.24, 11.5], "500 to 550": [6.1, 0.23, 3.5, 0.24, 11.4], "550 to 600": [5.8, 0.23, 3.1, 0.25, 9.5], "600 to 650": [5.3, 0.202, 2.2, 0.21, 6.6], "650 to 700": [4.9, 0.168, 1.5, 0.18, 4.7], "700 to 750": [4.0, 0.113, 0.8, 0.12, 3.1], "750 to 800": [2.8, 0.056, 0.2, 0.06, 1.9], "800 to 850": [0.4, 0.019, 0.0, 0.02, 0.4], "850 to 900": [0.1, 0.007, 0.0, 0.01, 0.1]}}, "dielectric_response": {"method": "Perturbation theory in r²SCAN+rVV10 by our DFT code, on a shifted 2×2×2 mesh, with the ions' part from the harmonic modes at Γ. One soft mode can dominate that part in a cell, so these are medians over every cell.", "known_error": "These weren't themselves checked against measurements. In 356 oxide cells both constants were a median 2% above those of a method in VASP, whose static constant erred by about 25% against measured oxides. That one was 1.6 to 1.8 times too high for five of nine films with much La or Zr, and only 0.4 to 0.6 of the four highest measured constants, those of Nb₂O₅, SrTa₂O₆, LaLuO₃ and a bismuth borate.", "electronic_dielectric_constant": 4.07, "static_dielectric_constant": 14.2, "mean_born_charges_e": {"Ga": 3.0, "O": -2.04, "Sn": 3.98, "Zn": 2.19}}, "run_times": ["r²SCAN+rVV10 relaxation, perturbation theory with a field and Allen–Feldman sums in our DFT code, 6 runs (98 to 105 atoms): 558 to 754 s each on 16 vCPUs (AMD EPYC)."]}